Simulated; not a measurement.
{"formula": "Rb5I4Cl", "space_group": "Immm", "property": "orbital make-up of the electronic states", "method": {"name": "r²SCAN+rVV10, with Löwdin's projections of the states", "program": "our DFT code", "known_error": "In our tests on 61 crystals, our DFT code and VASP agreed within 0.05 eV on a centre and 1 point on a share nine times in ten, but another choice of orbitals often changes a share by 10 to 60% of itself, and typically moves a centre by 0.1 eV, or by 0.3 for an early metal's d and 0.7 for a metal's p."}, "notes": ["Our DFT code projects the states on free atoms' orbitals, made orthogonal by Löwdin's method, and our own script averages over energy, so counts and shares are approximate.", "A shell's centre is the mean energy of the middle 80% of its filled states, over all its element's atoms, and its marks are the means around their 10% and 90% points. Its count includes its share of the bonds, so a formally empty shell has one too.", "Energies are from the valence-band top, and states are counted down to −17 eV. A shell may have gaps between its marks, so its centre is a mean and needn't be a level. Weight in a distant band can pull a mark far out, and the centre too.", "The shares of the highest filled and the lowest empty state are means over any states that are degenerate with them. Those within 0.3 eV can differ, since a flatter band nearby can outweigh that state.", "These states are calculated without spin–orbit coupling, which would split I 5p and Rb 4p.", "The remaining notes are on the crystal's structure and ground state.", "The gap of a halide in r²SCAN+rVV10 is typically 25 to 35% too narrow, by our tests.", "With spin–orbit coupling a gap in r²SCAN+rVV10 is usually too narrow, so it needn't be nearer the real one than the gap without."], "caution": "Some of these results are doubtful; see the notes after them.", "structure": {"cell": {"a": 5.029, "b": 7.187, "c": 25.373}, "sites": [["Rb", "2a", 0, 0, 0], ["Rb", "4i", 0, 0, 0.2037], ["Rb", "4i", 0, 0, 0.413], ["I", "4j", 0.5, 0, 0.1003], ["I", "4j", 0.5, 0, 0.3072], ["Cl", "2d", 0.5, 0, 0.5]], "relaxed_in": "r²SCAN+rVV10", "starting_structure": "a calculated one from the Alexandria database"}, "values": {"filled_shells": {"Rb 4p": {"electrons_per_atom": 6.0, "centre_eV": -9.39, "lower_mark_eV": -9.6, "upper_mark_eV": -9.2}, "I 5p": {"electrons_per_atom": 5.7, "centre_eV": -0.49, "lower_mark_eV": -0.9, "upper_mark_eV": -0.2}, "Cl 3p": {"electrons_per_atom": 5.8, "centre_eV": -1.25, "lower_mark_eV": -1.4, "upper_mark_eV": -1.0}}, "shares_within_0.3_eV_of_the_valence_band_top_percent": {"I 5p": 98, "the rest": 2}, "shares_within_0.3_eV_of_the_conduction_band_bottom_percent": {"I 5p": 2, "the rest": 98}, "shares_of_the_highest_filled_state_percent": {"I 5p": 99, "Cl 3p": 1, "the rest": 1}, "shares_of_the_lowest_empty_state_percent": {"the rest": 100}}, "ground_state": {"method": "r²SCAN+rVV10", "program": "our DFT code", "energy_above_hull_meV_per_atom": 15, "magnetic_order": "none"}, "notes_on_the_results": {"notes": ["The highest energy at which Rb 4p holds most of the states is −9.09 eV, and the next band begins 7.60 eV above that.", "The rest of the states lies in shells that aren't named, such as most elements' outer s, or in no orbital, as between the atoms. At the conduction-band bottom it is so large that the named shells are a poor description. Most metals' empty p shells aren't projected on, so their neighbours' counts and shares take in part of that weight."]}, "run_times": {"this_property": ["Our DFT code, r²SCAN+rVV10 single point with density of states (10 atoms, 5×5×5 k-mesh, 11×11×11 k-mesh for the density of states): 80 s on 16 vCPUs (Intel Xeon)."]}}